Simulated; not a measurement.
{"formula": "Hf2ZrNi9", "space_group": "P4/mmm", "property": "plasma frequency and Fermi velocity", "method": {"name": "r²SCAN", "program": "The DFT code and BoltzTraP2 26.3.1", "known_error": "In our tests on 28 metals, its plasma frequencies missed the measured ones by 13% in the median and were mostly too high, most of all in the magnets Fe and FeSn, at 1.7 and 2.6 times the measured."}, "notes": ["BoltzTraP2 interpolated the bands from 5759 irreducible k-points. The sums over the Fermi surface are at 300 K, without spin–orbit coupling. The plasma frequency is Drude's, unscreened. All electrons are taken to have one mean free path λ, which isn't calculated. Correlations that make electrons heavier are left out."], "caution": "The crystal's structure or ground state is in some doubt; see the notes after the results.", "values": {"plasma_frequency_eV": 2.35, "rms_fermi_velocity_1e5_m_per_s": 3.92, "resistivity_times_mean_free_path_1e-16_ohm_m2": 51.8, "lowest_plasma_frequency_eV": 2.34, "highest_plasma_frequency_eV": 2.36, "resistivity_times_mean_free_path_along_best_axis_1e-16_ohm_m2": 49.3, "resistivity_times_mean_free_path_along_worst_axis_1e-16_ohm_m2": 57.6}, "structure": {"cell": {"a": 3.701, "c": 11.115}, "sites": [["Hf", "2g", 0, 0, 0.3338], ["Zr", "1a", 0, 0, 0], ["Ni", "1c", 0.5, 0.5, 0], ["Ni", "2e", 0, 0.5, 0.5], ["Ni", "2h", 0.5, 0.5, 0.3339], ["Ni", "4i", 0, 0.5, 0.1677]], "relaxed_in": "r²SCAN", "starting_structure": "a calculated one from the Alexandria database"}, "ground_state": {"method": "r²SCAN", "program": "dft", "energy_above_hull_meV_per_atom": 39, "magnetic_order": "none"}, "notes_on_the_results": {"notes": ["The plasma frequency is 2.36 eV in the ab plane and 2.34 along c, with a root mean square of 2.35. On their own k-mesh, these sums have 0.17 states per eV and atom at the Fermi level.", "The resistivity times λ is 49.3 × 10⁻¹⁶ Ω m² in the ab plane and 57.6 along c, with a harmonic mean of 51.8.", "The remaining notes are on the crystal's structure and ground state.", "Another structure of this formula, one built by analogy in space group R-3m, lies 38 meV per atom below the crystal."]}, "run_times": {"this_property": ["r²SCAN single point with band energies (12 atoms, 288 k-points, bands at 60 k-points): 29 s on 4 vCPUs (Intel Xeon).", "r²SCAN single point with band energies, 20 runs (12 atoms, 288 k-points): from 17 s (bands at 320 k-points) to 36 s (bands at 720 k-points) on 16 vCPUs, summing to 7.8 min.", "BoltzTraP2, band interpolation and Boltzmann transport, 5 runs (12 atoms, 8 bands): from 13 s (60 irreducible k-points) to 45 s (2,166 irreducible k-points) on 4 vCPUs (AMD EPYC), summing to 1.9 min.", "BoltzTraP2, band interpolation and Boltzmann transport (12 atoms, 8 bands, 5,759 irreducible k-points): 3.0 min on 32 vCPUs (AMD EPYC).", "Together these used 3.9 vCPU-hours."]}}